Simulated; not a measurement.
{"formula": "Cs2Li2TiO4", "space_group": "P-1", "property": "band gap", "method": {"name": "HSE06, without phonons or spin–orbit coupling, but for the values that name the coupling", "program": "dft"}, "notes": ["Coordinates of k are in the reciprocal axes of the conventional cell."], "values": {"band_gap_eV": 5.58, "gap_type": "indirect", "valence_top_at": "zone-boundary point k = (0, 0.5, 0.5)", "conduction_bottom_at": "Γ", "least_direct_gap_eV": 5.71, "least_direct_gap_at": "Γ", "band_gap_with_spin_orbit_eV": 5.58}, "structure": {"cell": {"a": 5.795, "b": 5.903, "c": 9.387, "alpha": 83.46, "beta": 74.31, "gamma": 86.66}, "sites": [["Cs", "2i", 0.0308, 0.1474, 0.2831], ["Cs", "2i", 0.2831, 0.7262, 0.0147], ["Li", "2i", 0.1932, 0.5846, 0.4248], ["Li", "2i", 0.4299, 0.1793, 0.4402], ["Ti", "2i", 0.36, 0.3189, 0.7099], ["O", "2i", 0.13, 0.3619, 0.6047], ["O", "2i", 0.2389, 0.2047, 0.8987], ["O", "2i", 0.4038, 0.8626, 0.4021], ["O", "2i", 0.4767, 0.4265, 0.291]], "relaxed_in": "r²SCAN", "starting_structure": "a calculated one from the Materials Project"}, "ground_state": {"method": "r²SCAN", "program": "dft", "energy_above_hull_meV_per_atom": 0, "band_gap_eV": 4.71, "magnetic_order": "none"}, "notes_on_the_results": {"notes": ["Spin–orbit coupling doesn't change the gap in r²SCAN on this structure, and so is taken not to change HSE06's."], "on_the_method": {"known_error": "In our tests on 35 oxides of early transition metals to which it gave over 4 eV, HSE06's gap was always wider than the measured one, mostly an edge of absorption, by 1.0 eV on average."}}, "run_times": {"this_property": ["HSE06 single point with band energies (18 atoms, 24 k-points, bands at 6 k-points): 21 s on 16 vCPUs (AMD EPYC).", "r²SCAN+SOC single point with band energies (18 atoms, 36 k-points, with a search for the band edges over many further k-points): 17 s on 16 vCPUs (AMD EPYC).", "Together these used 10 vCPU-minutes.", "Of these, the runs added for a study of the band edges with spin–orbit coupling (methods run: r²SCAN+SOC) used 4.5 vCPU-minutes.", "A calculation may also rest on runs that weren't added for it."]}}